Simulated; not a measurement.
{"formula": "CePdIn", "space_group": "P-62m", "property": "a calculation that gave no result", "of": {"calculation": "a core-hole calculation", "settings": {"element": "In"}}, "method": {"name": "a core-hole calculation in r²SCAN, for the crystal as relaxed in r²SCAN", "program": "VASP 6.6.1"}, "notes": ["The remaining notes are on the crystal's structure and ground state.", "r²SCAN leaves the 4f electron of trivalent Ce at the Fermi level, which can make an insulator a metal. A partly filled 4f shell has several states in r²SCAN, and a calculation can end in one that is up to 0.1 eV per atom above the lowest.", "r²SCAN can give a metal moments that are too large, or that the real one lacks, and can choose the wrong order."], "caution": "The crystal's structure or ground state is in some doubt; see the notes after the results.", "structure": {"cell": {"a": 7.78, "c": 4.019}, "sites": [["Ce", "3f", 0.414, 0, 0], ["Pd", "1a", 0, 0, 0], ["Pd", "2d", "1/3", "2/3", 0.5], ["In", "3g", 0.7498, 0, 0.5]], "relaxed_in": "r²SCAN", "starting_structure": "a measured one from the Crystallography Open Database"}, "ground_state": {"method": "r²SCAN", "program": "our DFT code", "energy_above_hull_meV_per_atom": 0, "magnetic_order": "antiferromagnetic", "kind_of_order_is_decided_in_this_method": false}, "notes_on_the_results": {"notes": ["It was stopped before it finished.", "The remaining notes are on the crystal's structure and ground state.", "Learned potentials relaxed some other structures of this formula and put them higher, and DFT didn't calculate them, so one may still be lower.", "The magnetic order is undecided, since the lowest states are too close to rank with confidence."]}, "run_times": {"this_calculation": ["VASP, r²SCAN ground state with its core levels (18 atoms, 294 k-points, spin-polarised): 89 min on 16 vCPUs (AMD EPYC).", "VASP, r²SCAN ΔSCF core-level binding energy from a ground state and a core-hole run, unfinished (108 atoms, 18 k-points, spin-polarised): 16 h on 32 vCPUs (Intel Xeon).", "Together these used 536 vCPU-hours."]}}